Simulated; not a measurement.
{"formula": "CuAgIn", "space_group": "Ima2", "property": "plasma frequency and Fermi velocity", "method": {"name": "r²SCAN", "program": "The DFT code and BoltzTraP2 26.3.1", "known_error": "In our tests on 28 metals, its plasma frequencies missed the measured ones by 13% in the median and were mostly too high, most of all in the magnets Fe and FeSn, at 1.7 and 2.6 times the measured."}, "notes": ["BoltzTraP2 interpolated the bands from 544 irreducible k-points. The sums over the Fermi surface are at 300 K, without spin–orbit coupling. The plasma frequency is Drude's, unscreened. All electrons are taken to have one mean free path λ, which isn't calculated. Correlations that make electrons heavier are left out."], "structure": {"cell": {"a": 5.201, "b": 5.569, "c": 7.123}, "sites": [["Cu", "4a", 0, 0, 0], ["Ag", "4b", 0.25, 0.1318, 0.3277], ["In", "4b", 0.25, 0.645, 0.1812]], "relaxed_in": "r²SCAN", "starting_structure": "a calculated one from the Alexandria database"}, "values": {"plasma_frequency_eV": 6.06, "rms_fermi_velocity_1e5_m_per_s": 11.3, "resistivity_times_mean_free_path_1e-16_ohm_m2": 15.8, "lowest_plasma_frequency_eV": 4.9, "highest_plasma_frequency_eV": 7.15, "resistivity_times_mean_free_path_along_best_axis_1e-16_ohm_m2": 11.7, "resistivity_times_mean_free_path_along_worst_axis_1e-16_ohm_m2": 23.2}, "ground_state": {"method": "r²SCAN", "program": "dft", "energy_above_hull_meV_per_atom": 67, "magnetic_order": "none"}, "notes_on_the_results": {"notes": ["The plasma frequency is 7.15 eV along c, 5.90 along a and 4.90 along b, with a root mean square of 6.06. On their own k-mesh, these sums have 0.19 states per eV and atom at the Fermi level.", "The resistivity times λ is 11.7 × 10⁻¹⁶ Ω m² along c, 16.2 along a and 23.2 along b, with a harmonic mean of 15.8.", "The remaining notes are on the crystal's structure and ground state.", "The crystal's relaxation began in space group Cc with 6 atoms in the primitive cell, and ended within 0.03 Å of the higher symmetry of space group Ima2."]}, "run_times": {"this_property": ["r²SCAN single point with band energies (6 atoms, 400 k-points, bands at 205 k-points): 36 s on 4 vCPUs (AMD EPYC).", "r²SCAN single point with band energies, 2 runs (6 atoms, 400 k-points): 15 s (bands at 320 k-points) and 20 s (bands at 544 k-points) on 16 vCPUs (AMD EPYC).", "BoltzTraP2, band interpolation and Boltzmann transport, 2 runs (6 atoms, 3 bands): 9 s (544 irreducible k-points) and 10 s (205 irreducible k-points) on 4 vCPUs (AMD EPYC).", "Together these used 13 vCPU-minutes."]}}